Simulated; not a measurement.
{"formula": "BaLa4Te5", "space_group": "C2/m", "property": "plasma frequency and Fermi velocity", "method": {"name": "r²SCAN+rVV10", "program": "The DFT code and BoltzTraP2 26.3.1", "known_error": "In our tests on 28 metals, its plasma frequencies missed the measured ones by 13% in the median and were mostly too high, most of all in the magnets Fe and FeSn, at 1.7 and 2.6 times the measured."}, "notes": ["BoltzTraP2 interpolated the bands from 3494 irreducible k-points. The sums over the Fermi surface are at 300 K, without spin–orbit coupling. The plasma frequency is Drude's, unscreened. All electrons are taken to have one mean free path λ, which isn't calculated. Correlations that make electrons heavier are left out."], "values": {"plasma_frequency_eV": 3.41, "rms_fermi_velocity_1e5_m_per_s": 5.17, "resistivity_times_mean_free_path_1e-16_ohm_m2": 22.7, "lowest_plasma_frequency_eV": 2.81, "highest_plasma_frequency_eV": 3.93, "resistivity_times_mean_free_path_along_best_axis_1e-16_ohm_m2": 18.3, "resistivity_times_mean_free_path_along_worst_axis_1e-16_ohm_m2": 31.1}, "structure": {"cell": {"a": 15.403, "b": 4.623, "c": 11.361, "beta": 119.55}, "sites": [["Ba", "2a", 0, 0, 0], ["La", "4i", 0.2005, 0, 0.7891], ["La", "4i", 0.4044, 0, 0.5998], ["Te", "2c", 0, 0, 0.5], ["Te", "4i", 0.2015, 0, 0.3105], ["Te", "4i", 0.3902, 0, 0.1028]], "relaxed_in": "r²SCAN+rVV10", "starting_structure": "a calculated one from the Alexandria database"}, "ground_state": {"method": "r²SCAN+rVV10", "program": "dft", "energy_above_hull_meV_per_atom": 22, "magnetic_order": "none"}, "notes_on_the_results": {"notes": ["The plasma frequency is 3.93 eV along b, 3.39 at 4° from a and 2.81 at 4° from the normal to the ab plane, with a root mean square of 3.41. On their own k-mesh, these sums have 0.58 states per eV and atom at the Fermi level.", "The resistivity times λ is 18.3 × 10⁻¹⁶ Ω m² along b, 22.1 at 6° from a and 31.1 at 6° from the normal to the ab plane, with a harmonic mean of 22.7."]}, "run_times": {"this_property": ["r²SCAN+rVV10 single point with band energies, 10 runs (10 atoms, 144 k-points): from 16 s (bands at 67 k-points) to 92 s (bands at 1,747 k-points) on 16 vCPUs (AMD EPYC), summing to 8.8 min.", "BoltzTraP2, band interpolation and Boltzmann transport, 4 runs (10 atoms, 6 bands): from 3 s (67 irreducible k-points) to 6 s (1,256 irreducible k-points) on 4 vCPUs (AMD EPYC), summing to 15 s.", "BoltzTraP2, band interpolation and Boltzmann transport (10 atoms, 6 bands, 3,494 irreducible k-points): 27 s on 32 vCPUs (Intel Xeon).", "Together these used 2.6 vCPU-hours."]}}